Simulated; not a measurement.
{"formula": "BaMgFeF7", "space_group": "P2_1/c", "property": "band gap", "method": {"name": "HSE06, without phonons or spin–orbit coupling", "program": "dft", "known_error": "In our tests on 44 magnetic insulators of 3d metals, HSE06 missed the measured gap, mostly an edge of absorption, by 0.7 eV on average, and was usually too wide."}, "notes": ["Excitations within a partly filled d shell can absorb light far below this gap.", "Coordinates of k are in the reciprocal axes of the conventional cell.", "The remaining notes are on the crystal's structure and ground state.", "r²SCAN+U can choose the wrong magnetic order, or give one to a crystal that really has none."], "caution": "The crystal's structure or ground state is in some doubt; see the notes after the results.", "structure": {"cell": {"a": 5.545, "b": 9.861, "c": 9.566, "beta": 92.94}, "sites": [["Ba", "4e", 0.2369, 0.1791, 0.0009], ["Mg", "4e", 0.1982, 0.6063, 0.8098], ["Fe", "4e", 0.3051, 0.6093, 0.187], ["F", "4e", 0.0288, 0.7151, 0.2488], ["F", "4e", 0.1134, 0.5405, 0.6275], ["F", "4e", 0.1254, 0.0491, 0.6299], ["F", "4e", 0.2462, 0.6898, 0.0002], ["F", "4e", 0.3831, 0.053, 0.3739], ["F", "4e", 0.3871, 0.5426, 0.3679], ["F", "4e", 0.4762, 0.7193, 0.7475]], "relaxed_in": "r²SCAN+U (U = 2.5 eV on Fe)", "starting_structure": "a calculated one from the Materials Project"}, "values": {"band_gap_eV": 5.31, "gap_type": "direct", "valence_top_at": "Γ", "conduction_bottom_at": "Γ", "least_direct_gap_eV": 5.31, "sizes_of_the_largest_moments_within_atomic_spheres_μB": {"Fe": 4.08, "F": 0.12}}, "ground_state": {"method": "r²SCAN+U", "program": "dft", "energy_above_hull_meV_per_atom": 3, "band_gap_eV": 3.95, "magnetic_order": "antiferromagnetic", "kind_of_order_is_decided_in_this_method": false}, "notes_on_the_results": {"notes": ["The conduction bands are as low at the zone-boundary point k = (0, 0.5, 0), to within 0.01 eV.", "The remaining notes are on the crystal's structure and ground state.", "The magnetic order is undecided, since the lowest states are too close to rank with confidence.", "The gap depends on the order: in r²SCAN+U and on the same k-points, another state, with a net moment of 2.5 μB per formula unit, has a gap that is 0.07 eV narrower."]}, "run_times": {"this_property": ["HSE06 single point with band energies (40 atoms, 12 k-points, bands at 6 k-points, spin-polarised): 1.9 min on 16 vCPUs (AMD EPYC)."]}}